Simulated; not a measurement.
{"formula": "C14H12F2N6O2S", "space_group": "P-1", "property": "Bader charges", "method": {"name": "r²SCAN+rVV10, with Bader's analysis of the density", "program": "our DFT code", "known_error": "In our tests on over 100 crystals, our DFT code's and VASP's mean charges of an element differed by 0.01 e in the median, and by about 0.3 e at most, in perchlorates, where our DFT code's match a calculation with all the electrons."}, "notes": ["Sites are numbered by element in the order of the structure's list, and are given only where an element's atoms differ by 0.05 e or more.", "A Bader charge is not an oxidation state: in a salt it's usually smaller, and in an alloy it also counts how the atoms share the space.", "Our own script averages the atoms' charges, and gives any maximum of the density on a bond between two like atoms of a non-metal or metalloid to those atoms.", "The remaining notes are on the crystal's structure and ground state.", "In a crystal of molecules, the gap in r²SCAN+rVV10 was typically 35 to 45% narrower than by G₀W₀ in our tests."], "structure": {"cell": {"a": 6.696, "b": 7.38, "c": 15.018, "alpha": 96.52, "beta": 96.69, "gamma": 93.17}, "sites": [["C", "2i", 0.0086, 0.2517, 0.0072], ["C", "2i", 0.1009, 0.7269, 0.9171], ["C", "2i", 0.1394, 0.0085, 0.3156], ["C", "2i", 0.1578, 0.457, 0.1629], ["C", "2i", 0.1949, 0.3384, 0.011], ["C", "2i", 0.2119, 0.0184, 0.2293], ["C", "2i", 0.2154, 0.3853, 0.5328], ["C", "2i", 0.2401, 0.4661, 0.4559], ["C", "2i", 0.2473, 0.4839, 0.6187], ["C", "2i", 0.3013, 0.8268, 0.9221], ["C", "2i", 0.2943, 0.652, 0.4639], ["C", "2i", 0.3027, 0.67, 0.6231], ["C", "2i", 0.3245, 0.7572, 0.5479], ["C", "2i", 0.4357, 0.6052, 0.1957], ["H", "2i", 0.0573, 0.8336, 0.0537], ["H", "2i", 0.0088, 0.0896, 0.3206], ["H", "2i", 0.0939, 0.8666, 0.3215], ["H", "2i", 0.1496, 0.4935, 0.7455], ["H", "2i", 0.215, 0.3856, 0.3902], ["H", "2i", 0.2588, 0.0584, 0.3699], ["H", "2i", 0.2795, 0.9686, 0.9105], ["H", "2i", 0.2896, 0.3345, 0.9572], ["H", "2i", 0.3146, 0.714, 0.4035], ["H", "2i", 0.3852, 0.8303, 0.9891], ["H", "2i", 0.3875, 0.7693, 0.8702], ["H", "2i", 0.3628, 0.903, 0.556], ["O", "2i", 0.2427, 0.1904, 0.8086], ["O", "2i", 0.4271, 0.1495, 0.672], ["N", "2i", 0.0271, 0.6229, 0.8408], ["N", "2i", 0.2073, 0.4067, 0.697], ["N", "2i", 0.2701, 0.0261, 0.1603], ["N", "2i", 0.2669, 0.4408, 0.0898], ["N", "2i", 0.2673, 0.5622, 0.2318], ["N", "2i", 0.4464, 0.5381, 0.1106], ["S", "2i", 0.3533, 0.2629, 0.7429], ["F", "2i", 0.1548, 0.2073, 0.5249], ["F", "2i", 0.3318, 0.7662, 0.7058]], "relaxed_in": "r²SCAN+rVV10", "starting_structure": "a measured one from the Crystallography Open Database"}, "values": {"mean_charges_e": {"C": 0.44, "H": 0.14, "O": -1.37, "N": -1.15, "S": 3.26, "F": -0.69}, "charges_of_unlike_sites_e": {"C1": 0.02, "C2": 0.61, "C3": 0.07, "C4": 1.57, "C5": 0.41, "C6": 0.97, "C7": 0.53, "C8": 0.03, "C9": 0.46, "C10": -0.02, "C11": 0.0, "C12": 0.49, "C13": 0.02, "C14": 0.96, "H1": 0.14, "H2": 0.09, "H3": 0.12, "H4": 0.51, "H5": 0.08, "H6": 0.09, "H7": 0.08, "H8": 0.2, "H9": 0.1, "H10": 0.05, "H11": 0.07, "H12": 0.11, "N1": -1.3, "N2": -1.44, "N3": -1.33, "N4": -0.93, "N5": -1.2, "N6": -0.68}, "mean_basin_volumes_Å3": {"C": 9.3, "H": 5.8, "O": 17.4, "N": 15.4, "S": 5.5, "F": 15.7}}, "ground_state": {"method": "r²SCAN+rVV10", "program": "our DFT code", "energy_above_hull_meV_per_atom": 321, "magnetic_order": "none"}, "notes_on_the_results": {"notes": ["The remaining notes are on the crystal's structure and ground state.", "Its volume ends 8% smaller than in the measured structure from which it began. The calculation leaves out thermal and zero-point expansion."]}, "run_times": {"this_property": ["Our DFT code, r²SCAN+rVV10 single point with Bader charges (74 atoms, 60 k-points): 53 s on 16 vCPUs (AMD EPYC)."]}}